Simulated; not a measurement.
{"formula": "ZnAl2O4", "space_group": "Fd-3m", "property": "the optical frequencies, with the atoms that move in each", "method": {"name": "lattice dynamics at Γ, starting from the crystal as relaxed in LAK", "program": "VASP 6.6.1", "run_in": "LAK", "as_run": ["VASP calculated the vibrations at Γ from displacements in LAK, for the relaxed crystal."], "in_general": "The harmonic frequencies at the zone centre of the primitive cell are calculated in the ground state's own method and magnetic order, for a metal or an insulator. They leave out the longitudinal shift, anharmonicity and the rest of the zone, so they can't show that a crystal is stable. Against 15 or more crystals' measurements, r²SCAN's and HSE06's highest frequency was typically 2 or 3% off, more if soft. Our DFT code gives the force constants, or VASP the forces on displaced atoms, from which our own scripts take them. The scripts impose the crystal's symmetry and the acoustic sum rule, and find the modes."}, "notes": ["VASP calculated the vibrations at Γ from displacements in LAK, for the relaxed crystal."], "values": {"lowest_optical_vibration_at_Γ_in_cm⁻¹": 197, "highest_vibration_at_Γ_without_the_longitudinal_shift_in_cm⁻¹": 788}, "structure": {"origin_choice": 2, "cell": {"a": 8.125}, "sites": [["Zn", "8a", 0.125, 0.125, 0.125], ["Al", "16d", 0.5, 0.5, 0.5], ["O", "32e", 0.2646, 0.2646, 0.2646]], "relaxed_in": "LAK", "starting_structure": "a measured one from the Crystallography Open Database"}, "notes_on_the_results": {"notes": ["Optical vibrations at Γ in cm⁻¹, each with the element that has the largest share of its kinetic energy: 197 (×3, 94% Zn), 224 (×3, 56% Zn), 261 (×3, 81% Al), 360 (×3, 100% O), 398 (×2, 100% Al), 427 (×2, 100% O), 468 (×3, 81% O), 481 (×3, 62% Al), 511 (×3, 95% O), 553 (×3, 48% Al), 609 (×2, 100% O), 659 (×3, 61% O), 665 (100% Al), 666 (×3, 99% O), 781 (100% O), 788 (100% O). In a polar crystal these are the transverse frequencies.", "Each element's frequency in cm⁻¹, if one of its atoms moved in every primitive cell, all in step, with the other atoms held, as a root mean square over sites and directions: Zn 231, Al 452 and O 535. The root mean square of all the frequencies at Γ, with the three acoustic ones as zero, is 479 cm⁻¹."]}, "run_times": {"this_calculation": ["VASP, LAK forces in one displaced cell for Γ phonons, 6 runs (14 atoms, 4×4×4 k-mesh): 52 to 73 s each on 16 vCPUs, summing to 6.5 min."]}}